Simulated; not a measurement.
{"formula": "Ba2CeSnO6", "space_group": "Fm-3m", "property": "spin–orbit splittings at the band edges", "method": {"name": "r²SCAN with spin–orbit coupling", "program": "dft", "known_error": "In our tests on 11 semiconductors with no atom heavier than tellurium, r²SCAN's split-off energies were typically 5% under the measured ones (in Carrier and Wei, arXiv:cond-mat/0403409), while its gaps are usually too narrow, and its spin splittings have had only one test against measurement (Sakano et al., arXiv:1205.3005)."}, "notes": ["The bands, and so the gap, were made self-consistent with spin–orbit coupling, with no atom moved.", "The crystal has an inversion, which with time reversal keeps every level twofold, so no band's spins are split.", "The remaining notes are on the crystal's structure and ground state.", "The gap in r²SCAN is typically 20 to 30% too narrow, by our tests."], "values": {"r²SCAN_gap_without_the_coupling_eV": 2.63, "r²SCAN_gap_with_the_coupling_eV": 2.54, "valence_top_at": "L", "conduction_bottom_at": "X", "valence_split_off_energy_eV": 0.017, "valence_spin_splitting_meV": 0, "valence_spin_splitting_coefficient_α_eV_Å": 0, "conduction_spin_splitting_meV": 0, "conduction_spin_splitting_coefficient_α_eV_Å": 0}, "structure": {"cell": {"a": 8.571}, "sites": [["Ba", "8c", 0.25, 0.25, 0.25], ["Ce", "4a", 0, 0, 0], ["Sn", "4b", 0.5, 0.5, 0.5], ["O", "24e", 0.259, 0, 0]], "relaxed_in": "r²SCAN", "starting_structure": "a calculated one from the Alexandria database"}, "ground_state": {"method": "r²SCAN", "program": "dft", "energy_above_hull_meV_per_atom": 0, "magnetic_order": "none"}, "notes_on_the_results": {"notes": ["Without the coupling, the valence edge at Γ is a threefold level. With it, the edge there is fourfold, counting spins, and a twofold level lies 17 meV lower, which is the split-off energy.", "Without the coupling, the conduction edge isn't a threefold level that lies clear of the other bands, so it gets no split-off energy."]}, "run_times": {"this_property": ["r²SCAN+SOC single point with band energies (10 atoms, 4×4×4 k-mesh, with a search for the band edges over many further k-points): 7 s on 16 vCPUs (AMD EPYC)."]}}